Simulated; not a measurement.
{"formula": "Bi2Te2Se", "space_group": "R-3m", "property": "Bader charges", "method": {"name": "r²SCAN+rVV10, with Bader's analysis of the density", "program": "our DFT code", "known_error": "In our tests on over 100 crystals, our DFT code's and VASP's mean charges of an element differed by 0.01 e in the median, and by about 0.3 e at most, in perchlorates, where our DFT code's match a calculation with all the electrons."}, "notes": ["A Bader charge is not an oxidation state: in a salt it's usually smaller, and in an alloy it also counts how the atoms share the space.", "Our own script averages the atoms' charges, and gives any maximum of the density on a bond between two like atoms of a non-metal or metalloid to those atoms.", "The values leave out spin–orbit coupling.", "The remaining notes are on the crystal's structure and ground state.", "The ground state's two gaps alone don't show whether spin–orbit coupling has inverted the bands.", "Without spin–orbit coupling, the gap in r²SCAN+rVV10 of a compound of Pb, Bi or Po can be far wider than the real one, as it is in PbTe and Bi₂Te₃.", "With spin–orbit coupling a gap in r²SCAN+rVV10 is usually too narrow, unless the bands are inverted, so it needn't be nearer the real one than the gap without."], "values": {"mean_charges_e": {"Bi": 0.88, "Te": -0.44, "Se": -0.88}, "mean_basin_volumes_Å3": {"Bi": 26.1, "Te": 41.2, "Se": 30.7}}, "structure": {"cell": {"a": 4.302, "c": 30.935}, "sites": [["Bi", "6c", 0, 0, 0.3931], ["Te", "6c", 0, 0, 0.2168], ["Se", "3a", 0, 0, 0]], "relaxed_in": "r²SCAN+rVV10", "starting_structure": "a calculated one from the Materials Project"}, "ground_state": {"method": "r²SCAN+rVV10", "program": "our DFT code", "energy_above_hull_meV_per_atom": 0, "magnetic_order": "none"}, "run_times": {"this_property": ["Our DFT code, r²SCAN+rVV10 single point with Bader charges (5 atoms, 338 k-points): 25 s on 4 vCPUs (Intel Xeon)."]}}